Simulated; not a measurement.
{"formula": "YTe", "space_group": "P-6m2", "property": "band gap", "method": {"name": "HSE06, without phonons or spin–orbit coupling", "program": "dft", "known_error": "In our tests HSE06 left no gap in two magnets that are measured to have one of about 1 eV or more."}, "notes": ["The calculation keeps the crystal's symmetry, so it could miss a gap that needs orbitals or charges to order, or atoms to pair.", "The remaining notes are on the crystal's structure and ground state.", "r²SCAN+rVV10 can give a metal moments that are too large, or that the real one lacks, and can choose the wrong order."], "caution": "The crystal's structure or ground state is in some doubt; see the notes after the results.", "structure": {"cell": {"a": 4.088, "c": 4.048}, "sites": [["Y", "1a", 0, 0, 0], ["Te", "1d", "1/3", "2/3", 0.5]], "relaxed_in": "r²SCAN+rVV10", "starting_structure": "a calculated one from the Alexandria database"}, "values": {"band_gap_eV": 0.0, "sizes_of_the_largest_moments_within_atomic_spheres_μB": {"Y": 0.34}}, "measured": ["Measured on TeY (Fm-3m): band gap 0 eV (a metal, no gap)."], "ground_state": {"method": "r²SCAN+rVV10", "program": "dft", "energy_above_hull_meV_per_atom": 9, "band_gap_eV": 0.0, "band_gap_with_spin_orbit_eV": 0.0, "magnetic_order": "ferromagnetic"}, "notes_on_the_results": {"notes": ["Neither spin has a gap at the Fermi level in HSE06.", "The remaining notes are on the crystal's structure and ground state.", "The crystal lies 9 meV per atom above another structure of this formula, one built by analogy with a form of ScTe, in space group P6_3/mmc."]}, "run_times": {"this_property": ["HSE06 single point with band energies (2 atoms, 7×7×7 k-mesh, bands at 5 k-points, spin-polarised): 20 s on 16 vCPUs (AMD EPYC)."]}}